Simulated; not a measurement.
{"formula": "CaCo3V4O12", "space_group": "P1", "property": "band gap", "method": {"name": "HSE06, without phonons or spin–orbit coupling", "program": "dft", "known_error": "In our tests on 44 magnetic insulators of 3d metals, HSE06 missed the measured gap, mostly an edge of absorption, by 0.7 eV on average, and was usually too wide."}, "notes": ["Whether the gap is direct is judged in the zone of the magnetic cell, which is twice as large as the crystal's primitive cell and folds its bands.", "HSE06 can hold up moments and open a false gap in a compound that is really a metal, as many with one d electron or a mixed valence are.", "The remaining notes are on the crystal's structure and ground state.", "r²SCAN+U can choose the wrong magnetic order, or give one to a crystal that really has none.", "With a U, an order of the d orbitals can distort a crystal far more than it really does."], "caution": "The crystal's structure or ground state is in some doubt; see the notes after the results.", "values": {"band_gap_eV": 2.21, "gap_type": "indirect", "least_direct_gap_eV": 2.35, "sizes_of_the_largest_moments_within_atomic_spheres_μB": {"Co": 2.57, "V": 0.79}}, "structure": {"cell": {"a": 6.353, "b": 6.369, "c": 6.372, "alpha": 109.49, "beta": 109.49, "gamma": 109.25}, "sites": [["Ca", "1a", 0, 0, 0], ["Co", "1a", 0.4522, 0.5022, 0.9561], ["Co", "1a", 0.4961, 0.9592, 0.4531], ["Co", "1a", 0.9979, 0.4905, 0.4939], ["V", "1a", 0.4949, 0.0033, 0.9861], ["V", "1a", 0.5013, 0.4999, 0.491], ["V", "1a", 0.9801, 0.4861, 0.9834], ["V", "1a", 0.9968, 0.9899, 0.4912], ["O", "1a", 0.1049, 0.8163, 0.3046], ["O", "1a", 0.1885, 0.6851, 0.8757], ["O", "1a", 0.2047, 0.3054, 0.4995], ["O", "1a", 0.295, 0.4993, 0.1893], ["O", "1a", 0.297, 0.1155, 0.8239], ["O", "1a", 0.4763, 0.1795, 0.2919], ["O", "1a", 0.5165, 0.8148, 0.6978], ["O", "1a", 0.6909, 0.8859, 0.1879], ["O", "1a", 0.7114, 0.5189, 0.8253], ["O", "1a", 0.8069, 0.6908, 0.5175], ["O", "1a", 0.8219, 0.2909, 0.1147], ["O", "1a", 0.8874, 0.1764, 0.6919]], "relaxed_in": "r²SCAN+U (U = 2.3 eV on Co and 1 eV on V)", "starting_structure": "a measured one from the Crystallography Open Database"}, "ground_state": {"method": "r²SCAN+U", "program": "dft", "energy_above_hull_meV_per_atom": 57, "band_gap_eV": 0.81, "magnetic_order": "antiferromagnetic", "kind_of_order_is_decided_in_this_method": false}, "notes_on_the_results": {"notes": ["The remaining notes are on the crystal's structure and ground state.", "The crystal's relaxation began in space group Im-3 with 20 atoms in the primitive cell, and didn't keep that symmetry.", "The magnetic order is undecided, since the lowest states are too close to rank with confidence.", "The gap depends on the order: in r²SCAN+U and on the same k-points, another state, with a net moment of 7.0 μB per formula unit, has a gap that is 0.25 eV narrower."]}, "run_times": {"this_property": ["HSE06 single point with band energies (40 atoms, 18 k-points, bands at 3 k-points, spin-polarised): 7.1 min on 16 vCPUs (AMD EPYC)."]}}